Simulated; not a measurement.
{"formula": "AgBSe2", "space_group": "I-42d", "property": "point defect", "of": {"defect": "Be on B's site"}, "method": {"name": "HSE06 supercell at one k-point, with the atoms held where r²SCAN left them after a search in PBEsol, and corrected for its size", "program": "VASP 6.6.1, with our DFT code for the band gap and the permittivities, and pydefect 0.10.1 for the correction"}, "notes": ["Charges from +1 to −1 were calculated, in a supercell of 48 atoms whose images lie 10.2 Å apart. There, at one mean-value k-point, away from Γ, VASP relaxed seven defect structures with PBEsol, and then, with r²SCAN, the best at each charge that the defect held. A relaxation stops, often at its first step in the second functional, once it is predicted to gain under 4 meV more in the first or 8 meV in the second, and that gain is counted. One that runs out of steps may have up to 50 meV left. The size correction (after Kumagai and Oba) uses a static permittivity of 9.3 to 10.8 by axis.", "Only the nearest neighbours are listed, so longer bonds may be left out.", "The remaining notes are on the crystal's structure and ground state.", "r²SCAN puts Cu's and Ag's filled d levels too high, so such a compound's gap is typically 0.6 to 1.1 eV too narrow, and can close."], "caution": "Some of these results are doubtful; see the notes after them.", "structure": {"cell": {"a": 5.79, "c": 9.119}, "sites": [["Ag", "4a", 0, 0, 0], ["B", "4b", 0, 0, 0.5], ["Se", "8d", 0.3302, 0.25, 0.125]], "relaxed_in": "r²SCAN", "starting_structure": "a calculated one from the Alexandria database"}, "values": {"host_band_gap_eV": 2.62, "stable_charges": [0, -1], "transition_levels": [{"charges": "0/-1", "above_valence_band_eV": 0.06, "below_conduction_band_eV": 2.56, "kind": "shallow acceptor"}]}, "ground_state": {"method": "r²SCAN", "program": "our DFT code", "energy_above_hull_meV_per_atom": 54, "magnetic_order": "none"}, "notes_on_the_results": {"notes": ["VASP then ran HSE06 on two of the defect's structures and on the perfect cell, with the atoms held. Those are the states that were stable in r²SCAN or might become so, and the hybrid hasn't tested any other charge. The valence-band top is the perfect cell's highest level, moved by r²SCAN's step from its k-point to the true top, and the gap of 2.6 eV is HSE06's by our DFT code.", "As the Fermi level rises through the gap, the defect's charge goes from 0 to −1. (0/−1) is shallow: no deeper state of its hole was found, and a hydrogen-like model with a calculated band mass of 0.43 free-electron masses binds it by roughly 0.056 eV. No positive state was found to be stable in the gap.", "Counting from the valence-band top, the study from r²SCAN's energies, in the same gap, has (0/−1) shallow, about 0.056 eV from the valence-band top by a hydrogen-like model.", "At a charge of −1, it has 4 Se at 2.21 Å, where B had 4 Se at 2.09 Å.", "In HSE06 some of the charge is in a band at a charge of 0, so that state is left out.", "These further numbers aren't settled. A state at a charge of 0 isn't counted, since some of the charge is in a band. If it is counted, then by HSE06's own states, at 0 and −1, (0/−1) lies 0.23 eV above the valence-band top. The energy of so spread a hole depends on the cell. At its one k-point, the perfect crystal's highest filled level lies 0.18 eV below the valence-band top, and the hole gains up to 0.14 eV by exchange with itself.", "A shallow level's depth isn't the hybrid's own, since the model takes its mass and permittivity from the study in r²SCAN. HSE06 often makes so wide a gap too narrow, by a few tenths of an eV or, in the widest, by over 2 eV, so levels may lie further from one edge or both than is given, and one just inside the true gap may be missed."], "on_the_method": {"known_error": "Only two deep acceptors' levels were checked, which were 0.06 and 0.13 eV deeper than measured."}}, "run_times": {"this_property": ["Our DFT code, r²SCAN single point (8 atoms, 75 k-points): 8 s on 4 vCPUs (Intel Xeon Platinum 8488C).", "Our DFT code, HSE06 single point with band energies (8 atoms, 75 k-points, bands at 5 k-points): 72 s on 16 vCPUs (Intel Xeon).", "Our DFT code, r²SCAN single point with band energies (8 atoms, 5×5×5 k-mesh, bands at 4 k-points): 7 s on 4 vCPUs (Intel Xeon).", "Our DFT code, r²SCAN DFPT Γ-point phonons, permittivity and Born charges with their ground state (8 atoms, 5×5×5 k-mesh, further k-points of its own for the field's response): 32 s on 16 vCPUs (AMD EPYC).", "pydefect, finite-size charge corrections, 7 runs: 2 to 3 s each on 4 vCPUs (AMD EPYC), summing to 15 s.", "Its runs, timed or not, include those on the perfect crystal, and the semilocal search for the defect's structures."]}}